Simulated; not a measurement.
{"formula": "C9H20N2O4", "space_group": "Cmc2_1", "property": "electric field gradients and quadrupole couplings", "method": {"name": "r²SCAN+rVV10", "program": "dft", "known_error": "In our tests on 74 crystals, 83 quadrupole couplings of various elements lay typically 10% from the measured ones, and within 25% four times in five, though small ones can be far off."}, "notes": ["The gradients are for atoms at rest. Vzz is the tensor's principal value of largest size. A coupling is the size of eQVzz/h, for the isotope's tabulated quadrupole moment Q (Stone, IAEA, INDC(NDS)-0833, 2021). A site's number counts its element's sites in the structure's order.", "Our tests had no ²H, and no ¹⁴N in a molecule. Where water or a CH₃, NH₃ or NH₄ group turns, a measured coupling is an average, and can be far smaller.", "The remaining notes are on the crystal's structure and ground state.", "In a crystal of molecules, the gap in r²SCAN+rVV10 was typically 35 to 45% narrower than by G₀W₀ in our tests."], "caution": "Some of these results are doubtful; see the notes after them.", "structure": {"cell": {"a": 11.276, "b": 10.3, "c": 9.467}, "sites": [["C", "4a", 0, 0.1532, 0], ["C", "8b", 0.11, 0.124, 0.0879], ["C", "8b", 0.1171, 0.2066, 0.2217], ["C", "8b", 0.1439, 0.3491, 0.1914], ["C", "8b", 0.2094, 0.1535, 0.3243], ["H", "4a", 0, 0.1004, 0.3436], ["H", "4a", 0, 0.129, 0.7911], ["H", "4a", 0, 0.2546, 0.966], ["H", "4a", 0, 0.2582, 0.3836], ["H", "8b", 0.0917, 0.3907, 0.1058], ["H", "8b", 0.1085, 0.0208, 0.1161], ["H", "8b", 0.1291, 0.4084, 0.2852], ["H", "8b", 0.1902, 0.1406, 0.0255], ["H", "8b", 0.1917, 0.0521, 0.3499], ["H", "8b", 0.208, 0.2095, 0.4223], ["H", "8b", 0.2021, 0.3393, 0.7788], ["H", "8b", 0.2374, 0.3567, 0.1626], ["O", "4a", 0, 0.0739, 0.8762], ["O", "4a", 0, 0.1944, 0.6224], ["O", "4a", 0, 0.3728, 0.7455], ["O", "4a", 0, 0.3815, 0.5161], ["N", "4a", 0, 0.1927, 0.2997], ["N", "4a", 0, 0.3177, 0.6295]], "relaxed_in": "r²SCAN+rVV10", "starting_structure": "a measured one from the Crystallography Open Database"}, "values": {"sites": {"C1": {"Vzz_1e21_V_per_m2": 3.73, "asymmetry": 0.29}, "C2": {"Vzz_1e21_V_per_m2": -0.52, "asymmetry": 0.98}, "C3": {"Vzz_1e21_V_per_m2": 3.61, "asymmetry": 0.04}, "C4": {"Vzz_1e21_V_per_m2": 1.01, "asymmetry": 0.19}, "C5": {"Vzz_1e21_V_per_m2": 0.92, "asymmetry": 0.41}, "H1": {"Vzz_1e21_V_per_m2": 2.49, "asymmetry": 0.06, "isotope": "2H", "quadrupole_coupling_size_MHz": 0.172, "highest_NQR_line_MHz": 0.132}, "H2": {"Vzz_1e21_V_per_m2": 3.17, "asymmetry": 0.19, "isotope": "2H", "quadrupole_coupling_size_MHz": 0.219, "highest_NQR_line_MHz": 0.175}, "H3": {"Vzz_1e21_V_per_m2": 2.6, "asymmetry": 0.06, "isotope": "2H", "quadrupole_coupling_size_MHz": 0.179, "highest_NQR_line_MHz": 0.137}, "H4": {"Vzz_1e21_V_per_m2": 2.36, "asymmetry": 0.07, "isotope": "2H", "quadrupole_coupling_size_MHz": 0.163, "highest_NQR_line_MHz": 0.125}, "H5": {"Vzz_1e21_V_per_m2": 2.8, "asymmetry": 0.04, "isotope": "2H", "quadrupole_coupling_size_MHz": 0.193, "highest_NQR_line_MHz": 0.147}, "H6": {"Vzz_1e21_V_per_m2": 2.66, "asymmetry": 0.01, "isotope": "2H", "quadrupole_coupling_size_MHz": 0.184, "highest_NQR_line_MHz": 0.138}, "H7": {"Vzz_1e21_V_per_m2": 2.75, "asymmetry": 0.05, "isotope": "2H", "quadrupole_coupling_size_MHz": 0.19, "highest_NQR_line_MHz": 0.145}, "H8": {"Vzz_1e21_V_per_m2": 2.76, "asymmetry": 0.02, "isotope": "2H", "quadrupole_coupling_size_MHz": 0.191, "highest_NQR_line_MHz": 0.144}, "H9": {"Vzz_1e21_V_per_m2": 2.75, "asymmetry": 0.03, "isotope": "2H", "quadrupole_coupling_size_MHz": 0.19, "highest_NQR_line_MHz": 0.144}, "H10": {"Vzz_1e21_V_per_m2": 2.8, "asymmetry": 0.04, "isotope": "2H", "quadrupole_coupling_size_MHz": 0.194, "highest_NQR_line_MHz": 0.147}, "H11": {"Vzz_1e21_V_per_m2": 2.78, "asymmetry": 0.03, "isotope": "2H", "quadrupole_coupling_size_MHz": 0.192, "highest_NQR_line_MHz": 0.146}, "H12": {"Vzz_1e21_V_per_m2": 2.78, "asymmetry": 0.04, "isotope": "2H", "quadrupole_coupling_size_MHz": 0.192, "highest_NQR_line_MHz": 0.146}, "O1": {"Vzz_1e21_V_per_m2": -16.0, "asymmetry": 0.95, "isotope": "17O", "quadrupole_coupling_size_MHz": 9.92, "highest_NQR_line_MHz": 2.65}, "O2": {"Vzz_1e21_V_per_m2": 21.9, "asymmetry": 0.69, "isotope": "17O", "quadrupole_coupling_size_MHz": 13.5, "highest_NQR_line_MHz": 3.77}, "O3": {"Vzz_1e21_V_per_m2": -21.1, "asymmetry": 0.98, "isotope": "17O", "quadrupole_coupling_size_MHz": 13.0, "highest_NQR_line_MHz": 3.46}, "O4": {"Vzz_1e21_V_per_m2": 21.5, "asymmetry": 0.78, "isotope": "17O", "quadrupole_coupling_size_MHz": 13.3, "highest_NQR_line_MHz": 3.64}, "N1": {"Vzz_1e21_V_per_m2": 2.28, "asymmetry": 0.81, "Vzz_axis": "along a", "isotope": "14N", "quadrupole_coupling_size_MHz": 1.13, "highest_NQR_line_MHz": 1.07}, "N2": {"Vzz_1e21_V_per_m2": 0.36, "asymmetry": 0.01, "Vzz_axis": "at 78° to its shortest bond (to O)", "isotope": "14N", "quadrupole_coupling_size_MHz": 0.179, "highest_NQR_line_MHz": 0.135}}}, "ground_state": {"method": "r²SCAN+rVV10", "program": "dft", "energy_above_hull_meV_per_atom": 210, "magnetic_order": "none"}, "notes_on_the_results": {"notes": ["By Löwdin's projections, N1's p orbital along the axis of Vzz holds 1.22 electrons, and the two across it 1.37 each on average; N2's p orbital along the axis of Vzz holds 0.98 electrons, and the two across it 1.07 each on average. These counts move charge from anions to cations, so they compare only between sites with like neighbours, and to about 0.03 electron. In our tests an imbalance of under 0.2 electron followed the gradient poorly.", "Where the asymmetry is near 1, Vzz's sign and axis say little.", "The remaining notes are on the crystal's structure and ground state.", "Its volume ends 7% smaller than in the measured structure from which it began. The calculation leaves out thermal and zero-point expansion."]}, "run_times": {"this_property": ["r²SCAN+rVV10 single point with electric field gradients (70 atoms, 72 k-points): 21 s on 16 vCPUs (Intel Xeon).", "r²SCAN+rVV10 single point (70 atoms, 72 k-points): 83 s on 16 vCPUs (Intel Xeon).", "Together these used 28 vCPU-minutes."]}}